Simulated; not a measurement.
{"formula": "NaFeO2", "space_group": "Pna2_1", "property": "formation and cohesive energy", "units": {"formation energy": "eV per atom", "cohesive energy": "eV per atom"}, "notes": ["The measured volume is a single paper's, mostly at room temperature, and other papers' can differ from it by 1 or 2%.", "These energies are for 0 K, without zero-point motion, and without spin–orbit coupling unless their method names it.", "The starting structure is a measured one from the Crystallography Open Database, with 16 atoms in the primitive cell.", "The ground states with a U are in r²SCAN+U (U = 2.5 eV on Fe) and PBE+U (U = 3.5 eV on Fe).", "Each ground state has the lowest of a few collinear magnetic orders, which needn't be the real crystal's.", "A method without structure_from relaxed the crystal itself. Its time sums all of its runs on this crystal, with any search of magnetic orders. A method with structure_from starts from that ground state, whose runs its time leaves out, and so does one with relaxed_again_from, which then relaxes the crystal by its own method. Runs on elements and free atoms, which many crystals share, are mostly left out too. Machines differ, so like runs' times can differ severalfold. K-points are counted before symmetry."], "calculated": {"learned potentials": [{"method": "PET-OMATPES (a learned potential that was trained on r²SCAN), at its own relaxed structure and not DFT's", "program": "UPET 0.3.1; MACE 0.3.16; ASE 3.30", "values": {"formation energy": -1.691}, "vCPU_hours": 0.75, "longest_run": "The learned potentials MACE-MPA-0, PET-MAD, PET-OMat and PET-OMATPES, relaxation in each (44 atoms): 89 s on 4 vCPUs (AMD EPYC)"}], "the local density approximation": [{"method": "LDA", "program": "our DFT code", "notes": ["Its PAW files were made for PBE, and in tests two programs' LDA formation energies typically differed by 0.01 eV per atom, and by 0.02 in oxides."], "values": {"formation energy": -1.637}, "volume_above_measured_percent": -7.4, "magnetic_order": "antiferromagnetic", "vCPU_hours": 1.6, "longest_run": "Our DFT code, LDA single point (32 atoms, 4×4×4 k-mesh, spin-polarised, light settings): 71 s on 16 vCPUs (Intel Xeon)"}], "GGAs": [{"method": "BLYP", "program": "our DFT code", "values": {"formation energy": -1.7}, "volume_above_measured_percent": 4.0, "magnetic_order": "antiferromagnetic", "vCPU_hours": 0.97, "longest_run": "Our DFT code, BLYP single point (16 atoms, 192 k-points, spin-polarised): 31 s on 4 vCPUs (AMD EPYC)"}, {"method": "PBE", "program": "VASP 6.6.1", "values": {"formation energy": -1.525}, "volume_above_measured_percent": 1.6, "magnetic_order": "antiferromagnetic"}, {"method": "PBE", "program": "our DFT code", "values": {"formation energy": -1.526}, "volume_above_measured_percent": 1.6, "magnetic_order": "antiferromagnetic", "vCPU_hours": 1.1, "longest_run": "Our DFT code, PBE single point with band energies (16 atoms, 200 k-points, bands at 102 k-points, spin-polarised): 29 s on 16 vCPUs (AMD EPYC)"}, {"method": "PBEsol", "program": "our DFT code", "values": {"formation energy": -1.51}, "volume_above_measured_percent": -2.4, "magnetic_order": "antiferromagnetic", "vCPU_hours": 1.2, "longest_run": "Our DFT code, PBEsol single point (32 atoms, 32 k-points, spin-polarised, light settings): 44 s on 16 vCPUs (Intel Xeon)", "notes_on_the_results": {"notes": ["Its formation energy is from bcc Na (space group Im-3m), hcp Fe (space group P6_3/mmc, antiferromagnetic in PBEsol, unlike the real metal; PBEsol puts this form 37 meV per atom lower than bcc Fe) and O₂ molecules."]}}, {"method": "PBEsol", "program": "VASP 6.6.1", "values": {"formation energy": -1.513}, "volume_above_measured_percent": -2.1, "magnetic_order": "antiferromagnetic", "notes_on_the_results": {"notes": ["Its formation energy is from bcc Na (space group Im-3m), hcp Fe (space group P6_3/mmc, antiferromagnetic in PBEsol, unlike the real metal; PBEsol puts this form 36 meV per atom lower than bcc Fe) and O₂ molecules."]}}, {"method": "revPBE", "program": "our DFT code", "values": {"formation energy": -1.447}, "volume_above_measured_percent": 5.3, "magnetic_order": "antiferromagnetic", "vCPU_hours": 0.89, "longest_run": "Our DFT code, revPBE single point (16 atoms, 192 k-points, spin-polarised): 31 s on 4 vCPUs (AMD EPYC)"}, {"method": "RPBE", "program": "our DFT code", "values": {"formation energy": -1.453}, "volume_above_measured_percent": 6.2, "magnetic_order": "antiferromagnetic", "vCPU_hours": 0.81, "longest_run": "Our DFT code, RPBE single point (16 atoms, 192 k-points, spin-polarised): 32 s on 4 vCPUs (AMD EPYC)"}], "GGAs with dispersion forces": [{"method": "BEEF-vdW", "program": "VASP 6.6.1", "values": {"formation energy": -1.593}, "volume_above_measured_percent": 3.1, "magnetic_order": "antiferromagnetic"}, {"method": "optB88-vdW", "program": "VASP 6.6.1", "values": {"formation energy": -1.724}, "volume_above_measured_percent": -0.8, "magnetic_order": "antiferromagnetic"}, {"method": "PBE+D3", "program": "our DFT code", "values": {"formation energy": -1.549}, "volume_above_measured_percent": -1.1, "magnetic_order": "antiferromagnetic", "vCPU_hours": 1.1, "longest_run": "Our DFT code, PBE+D3 single point (16 atoms, 200 k-points, spin-polarised): 68 s on 16 vCPUs (Intel Xeon)"}, {"method": "rev-vdW-DF2", "program": "VASP 6.6.1", "values": {"formation energy": -1.625}, "volume_above_measured_percent": -0.8, "magnetic_order": "antiferromagnetic"}, {"method": "revPBE+D3", "program": "our DFT code", "values": {"formation energy": -1.49}, "volume_above_measured_percent": -0.1, "magnetic_order": "antiferromagnetic", "vCPU_hours": 0.88, "longest_run": "Our DFT code, revPBE+D3 single point (16 atoms, 192 k-points, spin-polarised): 30 s on 4 vCPUs (AMD EPYC)"}, {"method": "rVV10", "program": "VASP 6.6.1", "values": {"formation energy": -1.664}, "volume_above_measured_percent": 0.4, "magnetic_order": "antiferromagnetic"}, {"method": "vdW-DF-cx", "program": "VASP 6.6.1", "values": {"formation energy": -1.562}, "volume_above_measured_percent": -0.7, "magnetic_order": "antiferromagnetic"}, {"method": "vdW-DF2", "program": "VASP 6.6.1", "values": {"formation energy": -1.849}, "volume_above_measured_percent": 4.1, "magnetic_order": "antiferromagnetic"}, {"method": "vdW-DF3-opt2", "program": "VASP 6.6.1", "values": {"formation energy": -1.646}, "volume_above_measured_percent": -1.6, "magnetic_order": "antiferromagnetic"}, {"method": "BEEF-vdW, with its ensemble's spread", "program": "VASP 6.6.1", "relaxed_again_from": "r²SCAN+U", "magnetic_order_of_its_ground_state": "antiferromagnetic", "uncertainty_of_the_calculation": {"formation energy": 0.23}, "values": {"formation energy": -1.593}}], "meta-GGAs": [{"method": "LAK", "program": "VASP 6.6.1", "values": {"formation energy": -1.939}, "volume_above_measured_percent": -0.2, "magnetic_order": "antiferromagnetic"}, {"method": "MS2", "program": "VASP 6.6.1", "values": {"formation energy": -1.57}, "volume_above_measured_percent": -1.3, "magnetic_order": "antiferromagnetic"}, {"method": "revTPSS", "program": "VASP 6.6.1", "notes": ["In our tests this functional took one or more elements, which it isn't run on, to energies that seem too low by over 0.1 eV per atom. A compound could do the same."], "values": {"formation energy": -1.47}, "volume_above_measured_percent": 0.3, "magnetic_order": "antiferromagnetic"}, {"method": "r²SCAN", "program": "our DFT code", "values": {"formation energy": -1.796, "cohesive energy": 4.65}, "volume_above_measured_percent": -1.2, "magnetic_order": "antiferromagnetic", "vCPU_hours": 1.1, "longest_run": "Our DFT code, r²SCAN single point (32 atoms, 16 k-points, spin-polarised, light settings): 47 s on 16 vCPUs (Intel Xeon)"}, {"method": "r²SCAN", "program": "VASP 6.6.1", "values": {"formation energy": -1.814, "cohesive energy": 4.65}, "volume_above_measured_percent": -1.5, "magnetic_order": "antiferromagnetic"}, {"method": "r²SCAN", "program": "ABINIT 10.8.3", "notes": ["With this program's PAW files, the formation energies of some oxides, nitrides and fluorides lay 0.04 to 0.07 eV per atom from another program's in tests."], "values": {"formation energy": -1.784}, "volume_above_measured_percent": -0.5, "magnetic_order": "antiferromagnetic"}, {"method": "r²SCAN+D3", "program": "our DFT code", "values": {"formation energy": -1.812}, "volume_above_measured_percent": -2.3, "magnetic_order": "antiferromagnetic", "vCPU_hours": 1.1, "longest_run": "Our DFT code, r²SCAN+D3 relaxation (16 atoms, 48 k-points, spin-polarised, 6 steps): 78 s on 16 vCPUs (Intel Xeon)"}, {"method": "r²SCAN+D4", "program": "our DFT code", "values": {"formation energy": -1.817}, "volume_above_measured_percent": 2.0, "magnetic_order": "antiferromagnetic", "vCPU_hours": 0.89, "longest_run": "Our DFT code, r²SCAN+D4 single point with band energies (16 atoms, 200 k-points, bands at 101 k-points, spin-polarised): 40 s on 16 vCPUs (Intel Xeon)"}, {"method": "r²SCAN+rVV10", "program": "our DFT code", "values": {"formation energy": -1.81, "cohesive energy": 4.75}, "volume_above_measured_percent": -2.4, "magnetic_order": "antiferromagnetic", "vCPU_hours": 1.1, "longest_run": "Our DFT code, r²SCAN+rVV10 single point (32 atoms, 16 k-points, spin-polarised, light settings): 41 s on 16 vCPUs (Intel Xeon)"}], "functionals with a Hubbard U": [{"method": "PBE+U", "program": "our DFT code", "is_fitted_to_such_measurements": true, "notes": ["The reference energies of O₂, F₂, Cl₂ and each metal with a U, and most values of U, were fitted to measured formation enthalpies, which may have included this crystal's."], "values": {"formation energy": -1.797}, "volume_above_measured_percent": 3.6, "magnetic_order": "antiferromagnetic", "vCPU_hours": 0.77, "longest_run": "Our DFT code, PBE+U single point with band energies (16 atoms, 200 k-points, bands at 101 k-points, spin-polarised): 43 s on 16 vCPUs (AMD EPYC)"}, {"method": "r²SCAN+U", "program": "our DFT code", "is_fitted_to_such_measurements": true, "notes": ["The reference energies of O₂, F₂, Cl₂ and each metal with a U, and most values of U, were fitted to measured formation enthalpies, which may have included this crystal's."], "values": {"formation energy": -1.797}, "volume_above_measured_percent": -0.1, "magnetic_order": "antiferromagnetic", "vCPU_hours": 1.1, "longest_run": "Our DFT code, r²SCAN+U single point with band energies (16 atoms, 200 k-points, bands at 55 k-points, spin-polarised): 52 s on 16 vCPUs (AMD EPYC)"}], "hybrid functionals": [{"method": "B3LYP", "program": "our DFT code", "values": {"formation energy": -1.935}, "volume_above_measured_percent": 2.0, "magnetic_order": "antiferromagnetic", "vCPU_hours": 5.7, "longest_run": "Our DFT code, B3LYP single point with band energies (16 atoms, 36 k-points, bands at 3 k-points, spin-polarised): 4.8 min on 16 vCPUs (Intel Xeon)"}, {"method": "HSE06", "program": "our DFT code", "values": {"formation energy": -1.797}, "volume_above_measured_percent": 0.2, "magnetic_order": "antiferromagnetic", "vCPU_hours": 4.4, "longest_run": "Our DFT code, HSE06 single point (16 atoms, 36 k-points, spin-polarised): 4.0 min on 16 vCPUs (Intel Xeon)"}, {"method": "HSE06+D3", "program": "our DFT code", "values": {"formation energy": -1.821}, "volume_above_measured_percent": -2.7, "magnetic_order": "antiferromagnetic", "vCPU_hours": 4.2, "longest_run": "Our DFT code, HSE06+D3 single point (16 atoms, 36 k-points, spin-polarised): 3.9 min on 16 vCPUs (AMD EPYC)"}, {"method": "HSEsol", "program": "our DFT code", "values": {"formation energy": -1.81}, "volume_above_measured_percent": -2.5, "magnetic_order": "antiferromagnetic", "vCPU_hours": 10, "longest_run": "Our DFT code, HSEsol single point (16 atoms, 36 k-points, spin-polarised): 13 min on 16 vCPUs (Intel Xeon)"}, {"method": "PBE0", "program": "our DFT code", "values": {"formation energy": -1.807}, "volume_above_measured_percent": 0.1, "magnetic_order": "antiferromagnetic", "vCPU_hours": 4.4, "longest_run": "Our DFT code, PBE0 single point (16 atoms, 36 k-points, spin-polarised): 2.6 min on 16 vCPUs (AMD EPYC)"}, {"method": "r²SCAN0", "program": "our DFT code", "values": {"formation energy": -1.996}, "volume_above_measured_percent": -1.7, "magnetic_order": "antiferromagnetic", "vCPU_hours": 3.8, "longest_run": "Our DFT code, r²SCAN0 single point (16 atoms, 36 k-points, spin-polarised): 2.2 min on 16 vCPUs (AMD EPYC)"}, {"method": "r²SCANh", "program": "our DFT code", "values": {"formation energy": -1.874}, "volume_above_measured_percent": -1.2, "magnetic_order": "antiferromagnetic", "vCPU_hours": 3.9, "longest_run": "Our DFT code, r²SCANh single point (16 atoms, 36 k-points, spin-polarised): 3.0 min on 16 vCPUs (AMD EPYC)"}], "the RPA": [{"method": "RPA", "program": "VASP 6.6.1", "structure_from": "r²SCAN+U", "magnetic_order_of_its_ground_state": "antiferromagnetic", "qualified_as": {"formation energy": "from ferromagnetic bcc Fe and O₂ molecules"}, "uncertainty_of_the_calculation": {"formation energy": 0.05, "cohesive energy": 0.16}, "notes": ["In our tests on six magnetic compounds with O, S or F and no f element, VASP's RPA missed the measured formation enthalpies by 0.05 eV per atom on average (r²SCAN by 0.08), and bound one of them markedly too weakly.", "The RPA's orbitals, r²SCAN's and not PBEsol's, were chosen here partly because they matched measured energies and volumes slightly better, in tests that may have included this crystal.", "In our tests on seven salts of Na, the RPA's formation energies on r²SCAN's orbitals were lower in VASP than in a second program, by 0.02 to 0.04 eV per atom."], "values": {"formation energy": -1.8, "cohesive energy": 4.33}}]}, "without_a_value": [{"methods": ["AM05 in VASP"], "why": "It ran, and gave no value of this that we count. Its report says: Elemental O couldn't be calculated in AM05, so there is no formation energy."}, {"methods": ["optB86b-vdW in VASP"], "why": "It ran, and gave no value of this that we count. Its report says: Elemental Fe couldn't be calculated in optB86b-vdW, so there is no formation energy."}, {"methods": ["SCAN in VASP"], "why": "Our set-up doesn't run it."}, {"methods": ["r²SCAN-L in VASP"], "why": "Our set-up doesn't run it."}, {"methods": ["OFR2 in VASP"], "why": "Our set-up doesn't run it."}, {"methods": ["AFQMC on cohesion"], "why": "Our set-up doesn't run it: As it's set up here, AFQMC walks closed shells at one k-point, so it takes only an insulator without moments, and this crystal isn't one."}, {"methods": ["diffusion Monte Carlo on cohesion"], "why": "Our set-up doesn't run it: As it's set up here, diffusion Monte Carlo takes only an insulator without moments, and this crystal isn't one."}]}